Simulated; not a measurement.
{"property": "XPS core-level shifts at a defect", "host": "fluorite CeO₂", "formula": "CeO2", "space_group": "Fm-3m", "defect": "Sc on a site of Ce", "symbol": "Sc_Ce(-1)", "charge": -1, "series": ["Core-level shifts of the host's atoms around a guest on a site of Ce in fluorite CeO₂"], "method": "Every value is calculated by DFT, and not measured, in the plane-wave PAW program VASP 6.6.1. The cell has 120 sites, on a lattice from r²SCAN in our DFT code, with one mean-value k-point, a cutoff of 410 eV and the PAW files Ce, O and Sc_sv. The start is the lowest state of this charge in an earlier search of many sites, shapes and spins, in r²SCAN and HSE06. Its relaxation is in the meta-GGA r²SCAN, as a closed shell. That state's bonds, charges and core levels are used to choose at most three atoms, within 5.5 Å of the defect. On that structure, r²SCAN, the screened hybrid HSE06 and the GGA PBEsol give each one's binding energy as the difference of two total energies (ΔSCF), without and with a whole core hole. Its electron leaves the cell, the valence electrons relax, and the atoms and the other core electrons are held. The hole has no spin, and there is no spin–orbit coupling. Such an energy holds a constant of the PAW file, so only its shift is given, from a reference in the same supercell. Our own code aligns each cell with the perfect one by its far atoms' core levels, and takes out the potential of a charged defect's images, as Kumagai and Oba's point charges (Phys. Rev. B 89, 195205) in the crystal's calculated static permittivity. Bader charges are from critic2, with the smooth valence density summed in the whole density's basins, so they can differ from all-electron ones. The warm-ups start from neutral atoms' density, which in a charged cell draws a harmless warning from VASP's mixer (BRMIX).", "definitions": "A positive shift is to a higher binding energy. It's that between two peaks of one sample, with one Fermi level, in the limit of few defects. A defect that moves the Fermi level also moves all the peaks together, which isn't counted. A charged defect's own potential is counted, with no screening by free carriers or by a nearby defect of the other sign. The initial-state part is from the Kohn–Sham core level in the ground state, and the screening part is the rest, which is negative where the electrons screen the hole better than at the reference. The final state is the one that an SCF with a closed shell reached, and there are no satellites, widths or intensities. Few atoms lie beside a dilute defect, so a shift doesn't show that its peak could be seen. A small v is a vacancy.", "lab_check": "This method missed its lab check, whose mark was a mean miss of 25%. On 36 shifts of a host's atom with one or two known bonds changed, r²SCAN's mean miss was 0.63 eV, or 56% of the measured shifts' mean size (59% in HSE06 and 52% in PBEsol). Of the 34 that were measured at 0.3 eV or more, it gave 33 the right sign and 1 almost no shift, but it gave the smaller shift of Si–H in silicon the wrong sign. All are lines of O, C, Si, Ge or As, so no metal's line was checked, and none was measured at a lone defect in a bulk crystal. They are of the same bond at a surface, at an interface or in a film, where its strain, screening and charge differ. Our shift was too large in 13 of the 14 where our defect was charged (mostly O–H), and too small in 15 of the 22 where it was neutral. On 6 shifts between two forms of a guest, mostly in heavily doped or implanted samples, r²SCAN's mean miss was 2.55 eV (89%), with every sign right. Most of that miss is from two shifts in SiO₂ between forms of opposite charge, which it made about 2.5 times too large.", "known_error": "In our tests in r²SCAN, a cell about twice as large moved 35 shifts at 16 charged defects by a mean 0.02 eV (1.5% of their mean size) and at most 0.08, and 12 shifts at 6 neutral ones by a mean 0.04 eV (6%) and at most 0.15, at a deep defect in silicon. A cutoff of 600 eV with harder PAW files for the light elements moved 20 shifts by a mean 0.01 eV (0.7%). Like atoms' core levels in the perfect cells differ by up to 0.04 eV, and mostly by under 0.01, so a shift of under 0.1 eV means little. Searching 61 defects again, with three times the random moves, found a lower state at 7 of their 183 stable charges (4%).", "notes": ["Sc's own line isn't given, as this defect is the reference for Sc's other forms in this crystal."], "lines": [{"line": "O 1s", "atom": "O9", "which": "the O whose bonds the defect changes most, or one of several such, which is on or near a site of its own, 2.3 Å from the nearest part of the defect", "neighbours_in_r²SCAN": "1 Sc at 2.33 Å and 3 Ce at 2.33 Å", "Bader_charge_in_r²SCAN_e": -1.22, "against": "the line of O in the perfect crystal", "shift_eV": {"r²SCAN": -0.28, "HSE06": -0.34, "PBEsol": -0.27}, "agreement_between_methods": "The three methods agree on the sign. They span 0.07 eV, or 24% of their mean size.", "parts_in_r²SCAN_eV": {"initial_state": -0.31, "screening": 0.03}, "alignment_and_images_included_in_r²SCAN_eV": -0.2, "reference_sites_in_r²SCAN": [{"neighbours": "4 Ce at 2.35 Å", "Bader_charge_e": -1.19}]}], "structure_in_r²SCAN": {"shape": "One Sc lies on an 8-fold site of Ce, with 8 O at 2.29 to 2.33 Å.", "largest_force_eV_per_Å": 0.02, "triplet_above_the_closed_shell_at_this_structure_and_k_point_eV": 2.19, "nearest_and_most_shifted_atoms": {"columns": "atom, x, y and z (Å from the defect's middle), Bader charge (e), and initial-state shift (eV; Ce 3d and O 1s) from its own site in the perfect crystal, or for one of the defect's own atoms from its reference", "rows": ["Sc1 0.000 0.000 0.000 +2.16 –", "O2 1.323 1.332 -1.319 -1.22 -0.31", "O3 1.322 -1.331 -1.320 -1.22 -0.30", "O4 -1.341 1.331 -1.324 -1.22 -0.31", "O5 -1.343 -1.335 -1.322 -1.22 -0.31", "O6 1.328 1.332 1.345 -1.22 -0.31", "O7 1.326 -1.335 1.347 -1.22 -0.31", "O8 -1.343 1.333 1.346 -1.22 -0.31", "O9 -1.345 -1.340 1.348 -1.22 -0.31", "Ce10 2.678 0.000 -2.675 +2.38 -0.17", "Ce11 -0.011 2.688 -2.676 +2.38 -0.17", "Ce12 -0.009 -2.688 -2.676 +2.38 -0.17", "Ce13 2.679 -2.688 0.012 +2.38 -0.17", "Ce14 2.679 2.688 0.014 +2.38 -0.17", "Ce15 -2.698 -0.002 -2.677 +2.38 -0.17", "Ce16 2.679 -0.002 2.701 +2.38 -0.17"]}, "primitive_cell_Å": ["2.7188 -2.7188 0.0000", "-2.7188 0.0000 -2.7188", "2.7188 2.7188 0.0000"], "supercell_matrix": [[4, 3, 2], [2, 3, -1], [-2, 2, 1]], "nearest_image_Å": 12.8}, "run_times": ["r²SCAN relaxation in VASP, with core levels and a triplet's single point (120 atoms): 890 s on 16 vCPUs (AMD EPYC).", "r²SCAN relaxation of the perfect cell in VASP, with core levels (120 atoms): 518 s on 16 vCPUs (AMD EPYC).", "r²SCAN single point in VASP, and its Bader charges in critic2, 2 runs (120 atoms): 281 to 347 s each on 16 vCPUs (AMD EPYC, Intel Xeon).", "r²SCAN single points without a core hole and with each, in VASP, from a semilocal warm-up, 2 runs (120 atoms): 921 to 1,054 s each on 16 vCPUs (AMD EPYC, Intel Xeon).", "HSE06 single point without a core hole, in VASP, from a semilocal warm-up, 2 runs (120 atoms): 1,420 to 1,668 s each on 16 vCPUs (AMD EPYC).", "HSE06 single point with a core hole, in VASP, from a semilocal warm-up, 2 runs (120 atoms): 1,996 to 2,179 s each on 16 vCPUs (AMD EPYC).", "PBEsol single points without a core hole and with each, in VASP, from a semilocal warm-up, 2 runs (120 atoms): 474 to 574 s each on 16 vCPUs (AMD EPYC, Intel Xeon).", "PBEsol single point without a core hole, in VASP, from a semilocal warm-up (120 atoms): 171 s on 16 vCPUs (AMD EPYC)."]}